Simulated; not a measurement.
{"material": "amorphous SiO₂/largely crystalline HfO₂ with an oxide layer of 50% Li and 50% Sr", "family": "dipole layers between amorphous silica and largely crystalline hafnia", "design": {"dopant": "Sr", "codopant": "Li", "share": 50}, "added_cations_1e14_per_cm2": {"Li": 3.63, "Sr": 3.63}, "method": "Learned potentials made this structure. NEP89 quenched the two films, and PET-MAD relaxed them, and then, with every mass set to 25 u, melted the middle of the stack at 5000 K, held it at 3200 K for 4.5 ps, cooled it to 1400 K in 9 ps and then to 100 K, and relaxed it. r²SCAN at 500 eV (PAW, Γ point, dipole correction) then relaxed it for up to 12 steps, towards 0.12 eV/Å. Atoms tagged 0 stayed where the potentials put them, and those tagged 2 moved as one body. The undoped stacks' and crystalline oxides' values were calculated beforehand in the DFT code, with the same PAW files. A threshold shift is the vacuum step of a blank, which is the same stack with a layer of HfO₂, less this stack's.", "check_against_measurements": "This method missed its check: for six elements, differences between mean shifts were 0.32 V off, where 0.25 was allowed and predicting no change gives 0.44. That supports a large change's direction, and not its size. The other quantities are unchecked. No measured shift was compared for Li. Measured with Sr alone, in other stacks: the most negative of five caps of unknown dose (Kirsch et al., Applied Physics Letters, 2008), whose shifts were 0.25 to 0.6 V in size (Sivasubramani et al., VLSI Symposium 2007).", "limits": "There is no silicon channel, gate metal or fixed charge, and the layer was put at the interface by hand. The potentials have no explicit long-range electrostatics. PET-MAD's energies favour large dipoles more than r²SCAN's do, so it probably exaggerates differences between layers. The slab's free faces can set its gap. The melt's height is fixed by an assumed volume for each oxide, which the added thickness mostly repeats.", "note": "This is one small glass. Its step scatters from glass to glass by 0.6 to 1.2 V, depending on the layer, so only the mean of many is a prediction. A state's shares are as the DFT code divides it among the atoms, and another division would give other shares.", "zero_of_the_shifts": "The blank only adds HfO₂ to HfO₂, which should shift nothing, yet its vacuum step lies 0.26 ± 0.05 V from that of the stack with no layer, for an unknown cause. So the zero of these shifts is unsure by about that much, and those from the blank were mostly more negative than the measured ones.", "threshold_shift_of_all_cells_V": {"mean": -0.884, "standard_error": 0.082, "cells": 128, "mean_from_the_stack_with_no_layer": -0.619}, "r2SCAN": {"vacuum_step_hafnia_less_silica_eV": 0.07, "slab_gap_eV": 4.019, "highest_filled_state_shares": {"O": 0.95, "Si": 0.0, "Hf": 0.05, "Sr": 0.0, "Li": 0.0}, "lowest_empty_state_shares": {"O": 0.59, "Si": 0.1, "Hf": 0.23, "Sr": 0.05, "Li": 0.02}, "threshold_shift_V": -1.658, "largest_force_left_eV_per_angstrom": 0.258, "dopants": {"Li": {"effective_coordination_number": 3.05, "oxygen_bond_angstrom": 1.92, "share_of_its_oxygens_on_Si": 0.8, "share_of_its_oxygens_on_Hf": 0.2}, "Sr": {"effective_coordination_number": 5.8, "oxygen_bond_angstrom": 2.556, "share_of_its_oxygens_on_Si": 0.38, "share_of_its_oxygens_on_Hf": 0.88}}, "Si_O_Si_bridges": 42, "oxygens_on_one_Si": 12, "O_O_bonds": 0}, "structure_from_the_learned_potentials": {"cell_angstrom": [10.5, 10.5, 28.0], "elements": "O Si O O Si O O O O O O O Si Si O O Si Si O O Si O O O O O O Si Si O Si Si O Si Si Si O Si O O O Si Si O O O O O Si Si O O Si Si O O O O O O Si O O O O Si O O O O Si O O O O Hf O O Hf O O O O O O O Hf O O O O O O Hf O O O O Hf O O O Hf Hf O O Hf Hf O O O O O O O O Hf O Hf O Hf Hf O Hf O Hf O Hf O Hf Hf O Hf O O Hf O Hf Hf O O Hf O Hf O O Sr Sr Sr Sr Li O Li O Li O O Li", "tags": "11101010001001110000010010011111101100010101111100010010000101001011001012222211221111222121212211221211112221111112122212222121211121212221121111111111111111", "positions_angstrom": [[1.983, 2.656, 9.382], [1.906, 6.411, 10.97], [10.484, 1.157, 10.106], [10.174, 3.996, 5.113], [3.408, 0.624, 13.037], [6.128, 1.006, 5.591], [1.778, 0.865, 13.284], [4.032, 7.667, 8.214], [0.287, 7.834, 7.429], [8.171, 8.088, 7.778], [3.834, 9.546, 13.015], [9.475, 1.37, 5.504], [5.433, 10.312, 6.485], [2.94, 4.013, 9.335], [9.61, 9.098, 9.752], [6.023, 8.232, 11.96], [9.619, 8.668, 8.179], [2.504, 10.096, 6.747], [2.319, 4.42, 5.491], [2.261, 8.677, 5.945], [0.765, 8.012, 5.884], [7.043, 7.181, 9.88], [1.303, 0.606, 6.374], [10.314, 9.224, 5.274], [8.506, 7.549, 12.246], [5.412, 8.695, 6.168], [7.575, 3.194, 5.415], [0.946, 2.35, 13.341], [5.089, 8.513, 13.354], [4.177, 3.701, 10.334], [7.089, 7.011, 11.552], [9.208, 0.141, 10.226], [10.086, 3.851, 9.689], [4.936, 7.294, 6.91], [4.846, 2.481, 11.177], [0.587, 2.65, 10.237], [6.409, 2.52, 7.717], [6.594, 1.3, 8.778], [6.242, 6.45, 7.357], [2.001, 5.191, 9.864], [8.523, 5.543, 8.337], [9.882, 6.785, 12.874], [10.264, 0.127, 6.158], [8.045, 0.934, 9.363], [0.831, 2.952, 11.807], [4.583, 7.186, 14.057], [5.666, 1.605, 10.058], [6.226, 9.168, 14.304], [9.132, 2.937, 5.821], [0.816, 5.0, 5.745], [6.099, 10.469, 7.968], [2.021, 7.749, 10.002], [6.217, 2.586, 6.092], [9.75, 4.507, 8.211], [3.05, 6.247, 12.028], [9.269, 3.171, 7.426], [0.504, 5.069, 7.343], [4.152, 6.164, 6.034], [0.719, 6.55, 5.181], [4.126, 9.426, 10.207], [3.755, 4.588, 6.264], [6.694, 5.563, 11.978], [2.544, 9.824, 8.339], [3.454, 4.271, 7.828], [0.375, 6.414, 11.623], [7.463, 6.754, 8.35], [4.184, 1.269, 14.277], [8.666, 10.499, 11.712], [3.888, 0.28, 6.344], [4.923, 3.544, 5.766], [3.186, 8.593, 9.27], [9.679, 10.195, 7.621], [7.354, 3.805, 14.437], [2.829, 2.459, 20.867], [0.103, 2.451, 21.062], [4.233, 7.701, 21.357], [2.861, 0.702, 22.818], [8.113, 0.703, 22.818], [0.156, 9.546, 18.548], [3.684, 9.235, 16.815], [0.097, 5.948, 21.066], [8.107, 4.202, 22.833], [1.373, 3.403, 18.621], [3.375, 5.653, 17.234], [6.858, 2.071, 16.337], [9.645, 0.75, 19.222], [9.48, 4.198, 21.357], [2.857, 4.2, 22.828], [0.422, 0.696, 22.877], [9.416, 7.871, 19.138], [2.82, 5.945, 20.87], [5.681, 2.944, 12.43], [8.07, 5.945, 20.872], [8.738, 1.692, 15.442], [8.08, 2.461, 20.872], [0.104, 9.446, 21.058], [4.26, 3.962, 19.241], [0.533, 9.04, 16.664], [1.571, 2.45, 22.45], [8.11, 7.699, 22.823], [1.788, 3.239, 14.36], [5.668, 7.705, 22.887], [5.758, 2.527, 14.643], [10.192, 2.535, 18.319], [0.604, 6.072, 17.779], [4.649, 4.236, 14.872], [4.233, 4.202, 21.357], [6.822, 2.454, 22.454], [5.349, 9.45, 21.065], [1.888, 6.034, 15.122], [4.267, 0.762, 19.216], [7.365, 5.419, 17.335], [10.254, 1.298, 16.736], [7.27, 1.273, 13.803], [4.1, 7.581, 19.166], [0.418, 7.699, 22.882], [3.111, 2.425, 18.73], [5.673, 0.702, 22.88], [9.485, 7.697, 21.354], [5.666, 4.202, 22.886], [3.35, 9.472, 18.693], [4.239, 0.704, 21.353], [2.858, 7.698, 22.824], [6.817, 5.951, 22.457], [5.354, 2.454, 21.064], [8.39, 4.974, 15.573], [5.346, 5.953, 21.071], [0.5, 7.26, 15.822], [2.827, 9.449, 20.869], [2.9, 4.316, 15.688], [7.892, 9.946, 13.497], [9.358, 3.595, 16.532], [1.57, 9.446, 22.449], [9.912, 2.215, 13.821], [8.079, 9.449, 20.87], [9.138, 6.068, 18.345], [0.416, 4.197, 22.883], [9.49, 0.698, 21.352], [6.82, 9.45, 22.451], [3.242, 2.589, 16.758], [0.064, 7.817, 13.912], [1.566, 5.946, 22.454], [9.201, 4.167, 19.167], [2.418, 6.289, 18.807], [9.348, 5.486, 13.708], [1.779, 0.357, 18.46], [5.059, 7.256, 16.485], [8.157, 3.598, 12.256], [2.053, 0.474, 15.918], [6.627, 3.341, 18.651], [3.258, 0.55, 9.884], [1.664, 8.186, 18.918], [4.778, 5.529, 12.758], [3.666, 1.409, 11.614], [2.763, 6.861, 13.692], [9.153, 6.75, 16.297], [8.962, 10.227, 15.028], [5.81, 8.921, 10.159]]}, "structure_after_r2SCAN": {"cell_angstrom": [10.5, 10.5, 28.0], "elements": "O Si O O Si O O O O O O O Si Si O O Si Si O O Si O O O O O O Si Si O Si Si O Si Si Si O Si O O O Si Si O O O O O Si Si O O Si Si O O O O O O Si O O O O Si O O O O Si O O O O Hf O O Hf O O O O O O O Hf O O O O O O Hf O O O O Hf O O O Hf Hf O O Hf Hf O O O O O O O O Hf O Hf O Hf Hf O Hf O Hf O Hf O Hf Hf O Hf O O Hf O Hf Hf O O Hf O Hf O O Sr Sr Sr Sr Li O Li O Li O O Li", "tags": "11101010001001110000010010011111101100010101111100010010000101001011001012222211221111222121212211221211112221111112122212222121211121212221121111111111111111", "positions_angstrom": [[1.986, 2.69, 9.382], [1.943, 6.435, 10.925], [10.484, 1.209, 10.152], [10.174, 3.996, 5.113], [3.455, 0.69, 12.921], [6.128, 1.006, 5.591], [1.834, 0.938, 13.208], [4.032, 7.667, 8.214], [0.287, 7.834, 7.429], [8.171, 8.088, 7.778], [3.845, 9.607, 12.893], [9.475, 1.37, 5.504], [5.433, 10.312, 6.485], [2.944, 4.04, 9.333], [9.629, 9.129, 9.744], [6.056, 8.278, 11.91], [9.619, 8.668, 8.179], [2.504, 10.096, 6.747], [2.319, 4.42, 5.491], [2.261, 8.677, 5.945], [0.765, 8.012, 5.884], [7.017, 7.188, 9.854], [1.303, 0.606, 6.374], [10.314, 9.224, 5.274], [8.539, 7.524, 12.124], [5.412, 8.695, 6.168], [7.575, 3.194, 5.415], [1.001, 2.413, 13.352], [5.093, 8.589, 13.264], [4.207, 3.76, 10.296], [7.089, 7.024, 11.525], [9.219, 0.174, 10.214], [10.098, 3.872, 9.688], [4.936, 7.294, 6.91], [4.88, 2.554, 11.151], [0.61, 2.696, 10.271], [6.409, 2.52, 7.717], [6.594, 1.3, 8.778], [6.242, 6.45, 7.357], [2.01, 5.241, 9.798], [8.523, 5.543, 8.337], [9.921, 6.824, 12.767], [10.264, 0.127, 6.158], [8.061, 0.94, 9.32], [0.924, 3.046, 11.822], [4.627, 7.277, 14.009], [5.687, 1.642, 10.045], [6.198, 9.291, 14.228], [9.132, 2.937, 5.821], [0.816, 5.0, 5.745], [6.099, 10.469, 7.968], [2.041, 7.799, 9.998], [6.217, 2.586, 6.092], [9.75, 4.507, 8.211], [3.123, 6.258, 11.938], [9.269, 3.171, 7.426], [0.504, 5.069, 7.343], [4.152, 6.164, 6.034], [0.719, 6.55, 5.181], [4.182, 9.463, 10.16], [3.755, 4.588, 6.264], [6.668, 5.591, 11.964], [2.544, 9.824, 8.339], [3.454, 4.271, 7.828], [0.41, 6.412, 11.536], [7.463, 6.754, 8.35], [4.29, 1.331, 14.119], [8.635, 10.533, 11.681], [3.888, 0.28, 6.344], [4.923, 3.544, 5.766], [3.214, 8.615, 9.268], [9.679, 10.195, 7.621], [7.231, 4.092, 14.594], [3.353, 2.845, 20.578], [0.627, 2.836, 20.773], [4.757, 8.086, 21.068], [3.385, 1.088, 22.529], [8.637, 1.088, 22.53], [0.52, 9.938, 18.2], [4.087, 9.605, 16.574], [0.621, 6.333, 20.777], [8.631, 4.587, 22.544], [1.971, 3.592, 17.59], [3.645, 6.042, 16.97], [7.072, 2.129, 16.359], [10.082, 1.141, 18.994], [10.004, 4.583, 21.069], [3.381, 4.585, 22.539], [0.946, 1.081, 22.588], [9.86, 8.276, 18.86], [3.344, 6.33, 20.581], [5.706, 2.994, 12.405], [8.594, 6.331, 20.583], [8.838, 1.681, 15.447], [8.604, 2.847, 20.583], [0.628, 9.831, 20.769], [4.72, 4.302, 18.953], [0.976, 9.272, 16.364], [2.095, 2.836, 22.161], [8.634, 8.084, 22.534], [1.829, 3.19, 14.488], [6.192, 8.091, 22.598], [5.678, 2.699, 14.814], [10.697, 2.791, 17.952], [0.957, 6.436, 17.62], [4.529, 4.404, 14.517], [4.757, 4.587, 21.068], [7.346, 2.839, 22.165], [5.874, 9.836, 20.776], [1.912, 6.078, 14.935], [4.793, 1.13, 18.929], [7.746, 5.557, 17.342], [10.511, 1.259, 16.602], [7.336, 1.468, 13.84], [4.541, 7.979, 18.874], [0.942, 8.084, 22.593], [3.657, 2.741, 18.409], [6.197, 1.087, 22.591], [10.009, 8.082, 21.065], [6.19, 4.587, 22.597], [3.782, 9.867, 18.438], [4.763, 1.089, 21.064], [3.382, 8.084, 22.536], [7.341, 6.336, 22.168], [5.878, 2.84, 20.776], [8.599, 5.077, 15.535], [5.87, 6.339, 20.782], [0.694, 7.477, 15.634], [3.352, 9.834, 20.58], [2.966, 4.521, 15.659], [7.836, 10.124, 13.483], [9.549, 3.578, 16.395], [2.094, 9.831, 22.161], [9.948, 2.252, 13.77], [8.604, 9.834, 20.581], [9.491, 6.391, 18.242], [0.94, 4.583, 22.595], [10.014, 1.083, 21.063], [7.344, 9.836, 22.163], [4.248, 2.776, 16.481], [0.1, 7.906, 13.744], [2.09, 6.331, 22.165], [9.89, 4.483, 18.909], [2.796, 6.759, 18.565], [9.412, 5.53, 13.629], [2.215, 0.796, 18.216], [5.426, 7.601, 16.338], [8.078, 3.623, 12.382], [2.422, 0.754, 15.74], [7.089, 3.392, 18.498], [3.346, 0.593, 9.819], [2.079, 8.635, 18.642], [4.842, 5.448, 12.845], [3.686, 1.471, 11.509], [2.892, 6.846, 13.585], [9.388, 6.912, 16.175], [8.913, 10.216, 15.034], [5.861, 8.935, 10.119]]}, "run_times": ["melt and quench of 2 cells with the learned potential PET-MAD, 64 runs (158 atoms): 2,682 to 5,552 s each on 4 vCPUs (AMD EPYC, Intel Xeon).", "r²SCAN relaxation, 128 runs (158 atoms): 75 to 1,528 s each on 16 vCPUs (AMD EPYC, Intel Xeon).", "HSE06 single point, 4 runs (158 atoms): 374 to 922 s each on 16 vCPUs (AMD EPYC, Intel Xeon)."]}